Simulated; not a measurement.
{"formula": "Hf7ZrO16", "space_group": "P-1", "property": "point defect", "of": {"defect": "Al on Zr's site"}, "method": {"name": "HSE06 supercell at one k-point, with the atoms held where r²SCAN left them after a search in PBEsol, and corrected for its size", "program": "VASP 6.6.1, with our DFT code for the band gap and the permittivities, and pydefect 0.10.1 for the correction", "known_error": "Only two deep acceptors' levels were checked, which were 0.06 and 0.13 eV deeper than measured; it binds localised holes less deeply than our study in r²SCAN, by up to 2 eV in the widest gaps."}, "notes": ["Charges from +1 to −1 were calculated, in a supercell of 96 atoms whose images lie 10.2 Å apart. There, at one mean-value k-point, away from Γ, VASP relaxed nine defect structures with PBEsol, and then, with r²SCAN, the best at each charge that the defect held. A relaxation stops, often at its first step in the second functional, once it is predicted to gain under 4 meV more in the first or 8 meV in the second, and that gain is counted. One that runs out of steps may have up to 50 meV left. The size correction (after Kumagai and Oba) uses a static permittivity of 15 to 20 by axis.", "VASP then ran HSE06 on four of the defect's structures and on the perfect cell, with the atoms held. Those are the states that were stable in r²SCAN or might become so, and the hybrid hasn't tested any other charge. The valence-band top is the perfect cell's highest level, moved by r²SCAN's step from its k-point to the true top, and the gap of 5.6 eV is HSE06's by our DFT code. These values leave out spin–orbit coupling, which hardly changes the ground state's gap.", "This Al has no valence electron left to give once the defect's charge is −1, so at +1 the further holes are on the host's atoms. Only the nearest neighbours are listed, so longer bonds may be left out.", "The remaining notes are on the crystal's structure and ground state.", "The gap in r²SCAN is typically 20 to 30% too narrow, by our tests."], "caution": "Some of these results are doubtful; see the notes after them.", "structure": {"cell": {"a": 8.501, "b": 8.502, "c": 9.49, "alpha": 110.88, "beta": 108.04, "gamma": 104.81}, "sites": [["Hf", "2i", 0.1248, 0.1172, 0.284], ["Hf", "2i", 0.1249, 0.6171, 0.784], ["Hf", "2i", 0.1667, 0.4087, 0.0337], ["Hf", "2i", 0.166, 0.9085, 0.5341], ["Hf", "2i", 0.3331, 0.091, 0.9659], ["Hf", "2i", 0.3327, 0.59, 0.4655], ["Hf", "2i", 0.375, 0.3833, 0.7161], ["Zr", "2i", 0.3758, 0.8832, 0.2169], ["O", "2i", 0.0886, 0.1317, 0.887], ["O", "2i", 0.0887, 0.6315, 0.387], ["O", "2i", 0.1094, 0.6458, 0.0139], ["O", "2i", 0.1103, 0.1475, 0.5154], ["O", "2i", 0.1317, 0.345, 0.2349], ["O", "2i", 0.1318, 0.8452, 0.7348], ["O", "2i", 0.2442, 0.9525, 0.3635], ["O", "2i", 0.2447, 0.4518, 0.8629], ["O", "2i", 0.2551, 0.0494, 0.1371], ["O", "2i", 0.2552, 0.5479, 0.637], ["O", "2i", 0.3667, 0.1546, 0.7648], ["O", "2i", 0.3678, 0.6529, 0.2649], ["O", "2i", 0.3896, 0.3528, 0.4847], ["O", "2i", 0.3895, 0.8528, 0.9837], ["O", "2i", 0.4098, 0.8668, 0.612], ["O", "2i", 0.4113, 0.368, 0.1122]], "relaxed_in": "r²SCAN", "starting_structure": "an ordered model of a disordered alloy, made by putting other elements into a structure from the Materials Project or the Crystallography Open Database and relaxing it with the learned potential PET-OMat"}, "values": {"host_band_gap_eV": 5.58, "stable_charges": [1, -1], "transition_levels": [{"charges": "+1/-1", "above_valence_band_eV": 0.95, "below_conduction_band_eV": 4.63}]}, "ground_state": {"method": "r²SCAN", "program": "our DFT code", "energy_above_hull_meV_per_atom": 0, "magnetic_order": "none"}, "notes_on_the_results": {"notes": ["As the Fermi level rises through the gap, the defect's charge goes from +1 to −1. (+1/−1) lies 0.95 eV above the valence-band top and 4.63 eV below the conduction-band bottom. It takes more than one electron at once (negative U), and there the charge 0 lies 0.14 eV higher.", "Counting from the valence-band top, the study from r²SCAN's energies, in the same gap, has (+1/0) unsettled at 0.51 eV; (0/−1) at 1.13 eV. That study's energy at a charge of 0 isn't plain r²SCAN's, whose self-interaction tends to spread a carrier. The trapped hole's energy is taken from its orbital, as calculated in the same structure without that carrier.", "At a charge of −1, it has 6 O at 1.87 to 2.21 Å, where Zr had 7 O at 2.05 to 2.26 Å (of which 1 O is now 2.79 Å away). At a charge of +1, it has 6 O at 1.87 to 2.26 Å, where Zr had 7 O at 2.05 to 2.26 Å (of which 1 O is now 2.61 Å away), and lies 0.4 Å off the site, and one O atom has moved 0.8 Å off its site, and two O have formed a bond of 1.53 Å.", "At a charge of +1, HSE06 leaves a force of 1.1 eV/Å, net of any in the perfect cell, on an atom, so that state might gain up to some tenths of an eV by relaxing. With self-interaction taken out, the study in r²SCAN traps a hole 1.13 eV from the valence-band top, at a charge of 0. Methods can differ by half an eV or more on such a carrier, even on one structure.", "HSE06 often makes so wide a gap too narrow, by a few tenths of an eV or, in the widest, by over 2 eV, so levels may lie further from one edge or both than is given, and one just inside the true gap may be missed."]}, "run_times": {"this_property": ["Our DFT code, r²SCAN single point (48 atoms, 3×3×3 k-mesh): 46 s on 4 vCPUs (Intel Xeon 6975P-C).", "Our DFT code, HSE06 single point with band energies (48 atoms, 12 k-points, bands at 3 k-points): 4.9 min on 32 vCPUs (AMD EPYC).", "Our DFT code, r²SCAN single point with band energies (48 atoms, 36 k-points, bands at 4 k-points): 65 s on 4 vCPUs (Intel Xeon 6975P-C).", "Our DFT code, r²SCAN DFPT Γ-point phonons, permittivity and Born charges with their ground state (48 atoms, 3×3×3 k-mesh, further k-points of its own for the field's response): 13 s on one H100 GPU.", "pydefect, finite-size charge corrections, 20 runs: 2 to 3 s each on 4 vCPUs, summing to 46 s.", "Its runs, timed or not, include those on the perfect crystal, and the semilocal search for the defect's structures."]}}